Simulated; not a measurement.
{"formula": "KNa2NpO4", "space_group": "Fmmm", "property": "refractive index and optical absorption", "method": {"name": "r²SCAN by independent particles, moved to HSE06's gap, without excitons, local fields, phonons or spin–orbit coupling", "program": "dft", "known_error": "We have no test on magnets, and in our tests on 54 other crystals with direct gaps over 1.2 eV, it missed the refractive index measured below the gap by 3% on average."}, "notes": ["Spin–orbit coupling, which is left out, splits a partly filled f shell, and may change the gap and this spectrum markedly.", "The onsets share the error of HSE06's gap. We have no test on such magnets, and in our tests on four magnetic dioxides of actinides HSE06 missed the measured gap by 0.3 eV on average.", "The remaining notes are on the crystal's structure and ground state.", "A partly filled 5f shell has several states in r²SCAN, and a calculation can end in one that is up to 0.1 eV per atom above the lowest, with another gap and another ranking of the magnetic orders.", "The ground state's moments on neptunium are the spins alone, without the orbital moments that spin–orbit coupling brings. The real moments on neptunium, and their order, may be quite different, or they may vanish.", "r²SCAN puts the filled 5f levels of neptunium too high and the empty ones too low, so the real gap may be much wider than r²SCAN's, as it was by 1.5 to 2 eV in our tests of three dioxides.", "With spin–orbit coupling a gap in r²SCAN is usually too narrow, so it needn't be nearer the real one than the gap without.", "r²SCAN can choose the wrong magnetic order, or give one to a crystal that really has none."], "caution": "Some of these results are doubtful; see the notes after them.", "structure": {"cell": {"a": 7.073, "b": 9.531, "c": 13.544}, "sites": [["K", "8i", 0, 0, 0.1121], ["Na", "8e", 0.25, 0.25, 0], ["Na", "8f", 0.25, 0.25, 0.25], ["Np", "8i", 0, 0, 0.3678], ["O", "8d", 0.25, 0, 0.25], ["O", "8g", 0.304, 0, 0], ["O", "16m", 0, 0.2065, 0.3719]], "relaxed_in": "r²SCAN", "starting_structure": "a calculated one, made by putting other elements into a structure from the Materials Project or the Crystallography Open Database and relaxing it with the learned potential PET-OMat"}, "values": {"refractive_index_at_long_wavelengths": 1.83, "electronic_permittivity": 3.37, "refractive_index_at_589_nm": 1.88, "refractive_index_at_589_nm_by_polarisation": {"along a": 1.79, "along b": 1.91, "along c": 1.93}, "birefringence_at_long_wavelengths": 0.124, "birefringence_at_589_nm": 0.146, "abbe_number": 23, "onset_of_direct_absorption_at_1_per_μm_eV": 3.32, "onset_above_band_gap_eV": 0.01, "onset_of_direct_absorption_at_10_per_μm_eV": 3.33, "direct_absorption_at_589_nm_per_μm": 0, "efficiency_of_an_ideal_solar_cell_0.5_μm_thick_by_direct_absorption_percent": 2.1}, "ground_state": {"method": "r²SCAN", "program": "dft", "energy_above_hull_meV_per_atom": 18, "magnetic_order": "antiferromagnetic", "kind_of_order_is_decided_in_this_method": false}, "notes_on_the_results": {"notes": ["Every transition is moved up by 2.08 eV, which makes the least direct gap 3.32 eV, as in HSE06. That is also its band gap, to within 0.02 eV.", "The transition across r²SCAN's least direct gap is weak: its Kane energy 2|p|²/m is 0.04 eV, as a mean over polarisations (0.00 along a, 0.00 along b and 0.13 along c). No transition at that point up to 3.0 eV higher has a mean Kane energy of 1 eV. But absorption is strong just above that gap, so the transition across the least direct gap doesn't describe the edge.", "Some polarisation reaches 1 per μm at 3.32 eV, and at 5.28 eV all of them do, a spread of 1.96 eV. By axis, it is first reached at 3.57 eV along a, 3.85 eV along b and 3.32 eV along c. In between, the strongest absorption falls back to 1.5 per μm, at 4.88 eV.", "Up to 10 eV, the mean ε₂, smoothed by 0.1 eV, has peaks of 0.80 at 3.5 eV, 1.7 at 6.0 eV, 3.9 at 8.7 eV and 5.7 at 9.4 eV.", "The shift exceeds the gap that it corrects, so the strength of the absorption near the edge is uncertain. Where that absorption is strong, the index is uncertain too, even at long wavelengths. In a magnet one shift for all transitions is crude, and those within an ion's own shell, which colour many such crystals, are missing. Its magnetic order, with its orbitals, has less symmetry than the given structure, and so adds to any difference between polarisations. Domains, or warmth, would average that part out. With Np, spin–orbit coupling could lower the edge by anything from almost nothing to about 1.2 eV, and no value from this spectrum is corrected for that. If p, d or f levels of Np form a band edge, spin–orbit coupling mixes them, which can brighten a weak or forbidden transition, though not one that parity forbids, and can shrink the spread between polarisations. r²SCAN misplaces the f levels of Np, so the transitions from or to them are unreliable.", "The order of its spins splits polarisations that the given structure makes alike, so the spread of the onsets is unsure, and the birefringence may owe something to that order.", "The remaining notes are on the crystal's structure and ground state.", "The magnetic order is undecided, since the lowest states are too close to rank with confidence.", "The gap depends on the order: in r²SCAN and on the same k-points, another state, with a net moment of 2.0 μB per formula unit, has a gap that is 0.15 eV narrower.", "In its magnetic order, a distortion strains the crystal by up to 0.3% and shifts atoms by up to 0.01 Å, which is averaged out in the structure that is given.", "The ground state's band edges weren't searched for again with spin–orbit coupling, so its gap with that may be too wide."]}, "run_times": {"this_property": ["HSE06 single point with band energies, 2 runs (32 atoms, 18 k-points, bands at 8 k-points, spin-polarised): 16 to 33 min each on 16 vCPUs.", "PBEsol+U single point, 2 runs (32 atoms, 6 k-points, spin-polarised): 26 to 53 s each on 4 vCPUs (Intel Xeon).", "PBEsol+U search for the lowest filling of the orbitals (32 atoms, 6 k-points, spin-polarised, light settings): 6.2 min on 4 vCPUs (Intel Xeon).", "r²SCAN single point with independent-particle optics, 2 runs (32 atoms, 100 k-points, spin-polarised): 6.6 min (1 k-point for the optics, 90 empty bands) and 73 min (145 empty bands, k·p interpolation between the k-points) on 16 vCPUs (Intel Xeon).", "Together these used 35 vCPU-hours."]}}